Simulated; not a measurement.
{"formula": "PN2H", "space_group": "P2_12_12_1", "property": "Seebeck coefficient against doping and temperature", "of": {"carriers": "electrons"}, "method": {"name": "Boltzmann equation at a constant relaxation time, on r²SCAN's bands with spin–orbit coupling", "program": "The DFT code and BoltzTraP2 26.3.1", "known_error": "In our only tests with gaps over 1 eV in r²SCAN, on three oxides and TiCoSb, whose gaps reach 2.2 eV, it fell short of all 14 measured coefficients, typically by a third."}, "notes": ["BoltzTraP2 interpolated the bands from 138 k-points that symmetry leaves distinct, and misses further points near the edges by about 1 meV.", "Each mass is that of one parabolic band with as many electrons and the same conductivity or Seebeck coefficient.", "The values without an axis are for grains of all orientations side by side.", "While one sign of carrier conducts, the coefficient depends on how the relaxation time changes with energy, and not on its length. The second set of values has scattering in proportion to the density of states, which in doped crystals missed measurements by more, nearly always falling short, and sometimes had the wrong sign.", "The highest power factor is sought among the dopings of 10¹⁷ to 10²¹ per cm³ that give the coefficient the carriers' own sign, and leave the Fermi level within 0.5 eV of the gap.", "Doping only moves the Fermi level in the static crystal's bands, which is crude at 10²¹ per cm³. Phonon drag and polarons are left out, and whether the crystal can be so doped or so heated isn't calculated.", "The remaining notes are on the crystal's structure and ground state.", "The gap in r²SCAN is typically 20 to 30% too narrow, by our tests."], "values": {"net_doping_per_cm3": [1e+18, 1e+19, 1e+20, 1e+21], "seebeck_coefficient_microvolt_per_K": {"300 K": [-540, -347, -186, -56], "600 K": [-662, -465, -274, -104], "900 K": [-716, -518, -322, -139]}, "seebeck_coefficient_with_scattering_by_density_of_states_microvolt_per_K": {"300 K": [-437, -244, -97, -38], "600 K": [-573, -377, -200, -72], "900 K": [-646, -449, -259, -98]}, "seebeck_coefficient_by_axis_microvolt_per_K": {"a": {"300 K": [-553, -360, -193, -55], "600 K": [-666, -468, -275, -100], "900 K": [-714, -516, -319, -133]}, "b": {"300 K": [-480, -286, -134, -67], "600 K": [-634, -438, -258, -121], "900 K": [-717, -520, -328, -159]}, "c": {"300 K": [-568, -374, -201, -54], "600 K": [-670, -472, -278, -100], "900 K": [-717, -519, -322, -136]}}, "conductivity_over_relaxation_time_1e18_per_ohm_m_s": {"300 K": [0.027, 0.27, 2.6, 26], "600 K": [0.026, 0.26, 2.6, 25], "900 K": [0.025, 0.25, 2.5, 24]}, "conductivity_over_relaxation_time_by_axis_1e18_per_ohm_m_s": {"a": {"300 K": [0.021, 0.21, 2.1, 22], "600 K": [0.022, 0.22, 2.2, 21], "900 K": [0.021, 0.21, 2.1, 20]}, "b": {"300 K": [0.022, 0.21, 1.5, 12], "600 K": [0.014, 0.14, 1.3, 12], "900 K": [0.013, 0.13, 1.3, 13]}, "c": {"300 K": [0.038, 0.39, 4.1, 44], "600 K": [0.042, 0.42, 4.3, 42], "900 K": [0.042, 0.42, 4.2, 40]}}, "fermi_level_above_the_conduction_band_bottom_eV": {"300 K": [-0.09, -0.03, 0.05, 0.21], "600 K": [-0.25, -0.13, 0.0, 0.2], "900 K": [-0.43, -0.25, -0.07, 0.18]}, "conductivity_mass_in_electron_masses": {"300 K": [1.0, 1.0, 1.1, 1.1], "600 K": [1.1, 1.1, 1.1, 1.1], "900 K": [1.1, 1.1, 1.1, 1.2]}, "seebeck_mass_in_electron_masses": {"300 K": [1.4, 1.5, 1.8, 1.9], "600 K": [1.9, 1.9, 1.9, 1.9], "900 K": [1.9, 1.9, 1.9, 1.8]}, "highest_power_factor_over_relaxation_time_1e10_W_per_m_K2_s": {"300 K": 11, "600 K": 29, "900 K": 48}, "doping_at_that_power_factor_per_cm3": {"300 K": 3e+20, "600 K": 5e+20, "900 K": 8e+20}, "seebeck_coefficient_at_that_power_factor_microvolt_per_K": {"300 K": -121, "600 K": -145, "900 K": -153}, "gap_of_these_bands_eV": 5.4}, "structure": {"cell": {"a": 4.682, "b": 4.697, "c": 7.045}, "sites": [["P", "4a", 0.0191, 0.2395, 0.3849], ["N", "4a", 0.1473, 0.4827, 0.2359], ["N", "4a", 0.2134, 0.8986, 0.9894], ["H", "4a", 0.1467, 0.5492, 0.6944]], "relaxed_in": "r²SCAN", "starting_structure": "a calculated one from the Materials Project"}, "ground_state": {"method": "r²SCAN", "program": "dft", "energy_above_hull_meV_per_atom": 0, "magnetic_order": "none"}, "notes_on_the_results": {"notes": ["The bands have a gap of 5.40 eV, against a gap of 5.40 eV without spin–orbit coupling.", "Within 0.3 eV of their bottom, the conduction bands have minima at Γ (one valley) and at Γ (one valley, 0.08 eV higher)."]}, "run_times": {"this_property": ["r²SCAN+SOC single point with band energies, 3 runs (16 atoms, 72 k-points): from 12 s (bands at 34 k-points) to 14 s (bands at 70 k-points) on 16 vCPUs (AMD EPYC), summing to 39 s.", "BoltzTraP2, band interpolation and Boltzmann transport (16 atoms, 16 bands, 138 irreducible k-points): 7 s on 4 vCPUs (Intel Xeon).", "BoltzTraP2, band interpolation and search for valleys (16 atoms, 16 bands, 138 irreducible k-points): 2 s on 4 vCPUs (Intel Xeon).", "Together these used 11 vCPU-minutes."]}}